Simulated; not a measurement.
{"formula": "CaPu2Se4", "space_group": "I-42d", "property": "relaxed structure and formation energy", "method": {"name": "r²SCAN", "program": "dft", "known_error": "On compounds of Pa to Cm in our tests, with or without rVV10, it missed over 50 measured formation enthalpies by 0.07 to 0.08 eV per atom and 147 volumes by 2.2% on average."}, "notes": ["A learned potential took the relaxation's first steps, and DFT finished it. No distortion of lower symmetry was looked for, except any that an order of spins or orbitals brings, so the crystal may be unstable against one.", "The values with spin–orbit coupling rest on a further run, with no atom moved and the spins started along c. All the others leave it out. With Pa to Cm we haven't tested the coupling's effect on the formation energy against measurement, and it can differ much between functionals and between programs.", "The hull is built from a list of measured and predicted phases of these elements, in the same method. Most of those were relaxed by a learned potential and then loosely by DFT, which in a few left the potential's cell as it was.", "In our tests the cohesive energies of Th to Cm missed by up to 1 eV per atom.", "The density takes Pu's mass number as 244.", "Our list of phases has no other structure of this formula, so none was compared.", "A partly filled 5f shell has several states in r²SCAN, and a calculation can end in one that is up to 0.1 eV per atom above the lowest, with another gap and another ranking of the magnetic orders.", "The moments on plutonium are the spins alone, without the orbital moment, which opposes the spin and is usually as large or larger. The real moments on plutonium, and their order, may be quite different, or they may vanish. With five 5f electrons plutonium's real moment is about 1 μB at most, and with six it is zero, so a larger spin here doesn't mean a larger real moment.", "Plutonium has no stable isotope, so this crystal is radioactive.", "Its two gaps alone don't show whether spin–orbit coupling has inverted the bands.", "With spin–orbit coupling a gap in r²SCAN is usually too narrow, unless the bands are inverted, so it needn't be nearer the real one than the gap without.", "r²SCAN can choose the wrong magnetic order, or give one to a crystal that really has none."], "values": {"formation_energy_eV_per_atom": -2.047, "energy_above_hull_meV_per_atom": 13, "cohesive_energy_eV_per_atom": 4.71, "band_gap_eV": 0.67, "gap_is_direct": false, "least_direct_gap_eV": 0.7, "density_g_per_cm3": 8.06, "volume_Å3_per_atom": 24.83, "magnetic_order": "ferromagnetic", "kind_of_order_is_decided_in_this_method": true, "net_moment_μB_per_formula_unit": 10.0, "formation_energy_with_spin_orbit_eV_per_atom": -2.015, "band_gap_with_spin_orbit_eV": 0.45, "dimensions_of_bonding": 3, "is_polar": false, "nearest_neighbours_Å": {"Pu–Se": 2.96, "Ca–Se": 2.97}, "neighbours": {"Ca": "8 Se (4 at 2.97 and 4 at 3.21 Å)", "Pu": "8 Se at 2.96 to 3.17 Å", "Se": "4 Pu at 2.96 to 3.17 Å and 2 Ca at 2.97 and 3.21 Å"}, "lowest_mixture_of_other_formulas": [{"formula": "Pu2Se3", "space_group": "Pnma", "share_of_atoms": 0.714, "formation_energy_eV_per_atom": -1.955, "structure_is_from": "the Materials Project"}, {"formula": "CaSe", "space_group": "Fm-3m", "share_of_atoms": 0.286, "formation_energy_eV_per_atom": -2.324, "structure_is_from": "the Materials Project"}], "energy_above_that_mixture_meV_per_atom": 13}, "structure": {"cell": {"a": 8.829, "c": 8.919}, "sites": [["Ca", "4a", 0, 0, 0], ["Pu", "8d", 0.3748, 0.25, 0.125], ["Se", "16e", 0.0746, 0.1773, 0.3055]], "relaxed_in": "r²SCAN", "before_relaxation": {"source": "a calculated one from the Alexandria database", "space_group": "I-42d", "cell": {"a": 8.762, "c": 8.825}, "sites": [["Ca", "4a", 0, 0, 0], ["Pu", "8d", 0.3724, 0.25, 0.125], ["Se", "16e", 0.075, 0.1756, 0.3061]]}}, "notes_on_the_results": {"notes": ["Through its 8 Se, Ca shares faces with 8 Pu, edges with 4 Ca, and corners with 8 Pu. Through its 8 Se, Pu shares faces with 4 Ca and 4 Pu, edges with 4 Pu, and corners with 4 Ca and 4 Pu.", "The formation energy is relative to fcc Ca, distorted δ-Pu (not its usual form, antiferromagnetic in r²SCAN, unlike the real metal) and trigonal Se.", "The band gap is indirect, from Γ to the zone-boundary point k = (0, 0, 1). Both edges of the gap belong to the majority spin. The least direct gap within one spin lies at Γ. r²SCAN puts the filled 5f levels of plutonium too high and the empty ones too low, so the real gap may be much wider than r²SCAN's. Here k is in the reciprocal axes of the conventional cell."]}, "run_times": {"relaxation_and_ground_state": ["The learned potential PET-OMat, first guess at the structure, which DFT may not use (14 atoms): 8 s on 4 vCPUs (AMD EPYC).", "r²SCAN single point, 7 runs (spin-polarised): from 66 s (14 atoms, 32 k-points, light settings) to 7.8 min (14 atoms, 5×5×5 k-mesh) on 4 vCPUs (Intel Xeon), summing to 22 min.", "r²SCAN single point, 5 runs (spin-polarised): from 46 s (28 atoms, 16 k-points, light settings) to 4.4 min (28 atoms, 96 k-points) on 16 vCPUs (Intel Xeon), summing to 10 min.", "r²SCAN relaxation (14 atoms, 4×4×4 k-mesh, spin-polarised, 6 steps): 3.1 min on 16 vCPUs (Intel Xeon).", "r²SCAN single point with band energies, 2 runs (14 atoms, 192 k-points, spin-polarised): 2.1 min (bands at 13 k-points) and 2.1 min (bands at 59 k-points) on 16 vCPUs (Intel Xeon).", "r²SCAN single point with band energies (14 atoms, 32 k-points, bands at 13 k-points, spin-polarised): 2.9 min on 4 vCPUs (Intel Xeon).", "r²SCAN+SOC single point with band energies, 2 runs (14 atoms, 32 k-points): 3.6 min (bands at 13 k-points) and 19 min (with a search for the band edges over many further k-points) on 16 vCPUs (Intel Xeon).", "Together these used 12 vCPU-hours."]}}